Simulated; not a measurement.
{"formula": "ZrGe3", "space_group": "Cmcm", "property": "orbital make-up of the electronic states", "method": {"name": "r²SCAN, with Löwdin's projections of the states", "program": "our DFT code", "known_error": "In our tests on 61 crystals, our DFT code and VASP agreed within 0.05 eV on a centre and 1 point on a share nine times in ten, but another choice of orbitals often changes a share by 10 to 60% of itself, and typically moves a centre by 0.1 eV, or by 0.3 for an early metal's d and 0.7 for a metal's p."}, "notes": ["Our DFT code projects the states on free atoms' orbitals, made orthogonal by Löwdin's method, and our own script averages over energy, so counts and shares are approximate.", "A shell's centre is the mean energy of the middle 80% of its filled states, over all its element's atoms, and its marks are the means around their 10% and 90% points. Its count includes its share of the bonds, so a formally empty shell has one too.", "Energies are from the Fermi level, and states are counted down to −17 eV. A shell may have gaps between its marks, so its centre is a mean and needn't be a level. Weight in a distant band can pull a mark far out, and the centre too.", "Densities of states are of both spins, and are converged to about 5%, except beside narrow peaks and in dips. Those at the Fermi level are averaged over about 0.1 eV, so beside a steep edge they take in its tail.", "The rest of the states lies in shells that aren't named, such as most elements' outer s, or in no orbital, as between the atoms. Most metals' empty p shells aren't projected on, so their neighbours' counts and shares take in part of that weight."], "structure": {"cell": {"a": 3.867, "b": 19.774, "c": 3.842}, "sites": [["Zr", "4c", 0, 0.0833, 0.25], ["Ge", "4c", 0, 0.4562, 0.25], ["Ge", "4c", 0, 0.6878, 0.25], ["Ge", "4c", 0, 0.8122, 0.25]], "relaxed_in": "r²SCAN", "starting_structure": "a calculated one from the Alexandria database"}, "values": {"filled_shells": {"Zr 4d": {"electrons_per_atom": 3.2, "centre_eV": -3.15, "lower_mark_eV": -7.9, "upper_mark_eV": -1.0}, "Ge 4s": {"electrons_per_atom": 1.4, "centre_eV": -9.16, "lower_mark_eV": -12.2, "upper_mark_eV": -4.3}, "Ge 4p": {"electrons_per_atom": 2.7, "centre_eV": -4.1, "lower_mark_eV": -9.5, "upper_mark_eV": -1.5}}, "states_at_the_fermi_level_per_eV_per_atom": 0.24, "mean_states_per_eV_per_atom_in_ranges_from_the_fermi_level": {"−1.5 to 0 eV": 0.24, "−0.3 to 0 eV": 0.18, "0 to 0.3 eV": 0.45, "0 to 1.5 eV": 0.52}, "shares_at_the_fermi_level_percent": {"Ge 4p": 44, "Zr 4d": 40, "Ge 4s": 12, "the rest": 4}, "states_at_the_fermi_level_per_eV_per_atom_of_its_element": {"Zr 4d": 0.38, "Ge 4s": 0.038, "Ge 4p": 0.14}}, "ground_state": {"method": "r²SCAN", "program": "our DFT code", "energy_above_hull_meV_per_atom": 99, "magnetic_order": "none"}, "notes_on_the_results": {"notes": ["Within 1.5 eV of the Fermi level the density of states, per eV and atom and averaged over about 0.1 eV, is highest (0.65) at +1.40 eV. Within 1.5 eV of the Fermi level it is lowest (0.18) at −0.15 eV."]}, "run_times": {"this_property": ["Our DFT code, r²SCAN single point with density of states (8 atoms, 9×9×9 k-mesh, 17×17×17 k-mesh for the density of states): 32 s on 16 vCPUs (AMD EPYC)."]}}